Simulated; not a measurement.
{"formula": "Ta4W3Pt", "space_group": "Pmmm", "property": "electric field gradients and quadrupole couplings", "method": {"name": "r²SCAN", "program": "dft", "known_error": "These runs use's own PAW data, which differ from the ground state's."}, "notes": ["The gradients are for atoms at rest. Vzz is the tensor's principal value of largest size. A coupling is the size of eQVzz/h, for the isotope's tabulated quadrupole moment Q (Stone, IAEA, INDC(NDS)-0833, 2021). A site's number counts its element's sites in the structure's order.", "Spin–orbit coupling is left out, which can move the gradients at and beside Ta, W and Pt. In our tests it moved some heavy elements' by next to nothing, and Bi's in Bi₂Se₃ by over half."], "caution": "Some of these results are doubtful; see the notes after them.", "values": {"sites": {"Ta1": {"Vzz_1e21_V_per_m2": -6.04, "asymmetry": 0.98, "isotope": "181Ta", "quadrupole_coupling_size_MHz": 463, "highest_NQR_line_MHz": 89.1}, "Ta2": {"Vzz_1e21_V_per_m2": 14.3, "asymmetry": 0.49, "isotope": "181Ta", "quadrupole_coupling_size_MHz": 1100, "highest_NQR_line_MHz": 230}, "Ta3": {"Vzz_1e21_V_per_m2": -6.06, "asymmetry": 0.98, "isotope": "181Ta", "quadrupole_coupling_size_MHz": 464, "highest_NQR_line_MHz": 89.3}, "W1": {"Vzz_1e21_V_per_m2": -1.95, "asymmetry": 1.0}, "W2": {"Vzz_1e21_V_per_m2": -13.5, "asymmetry": 0.33}, "Pt": {"Vzz_1e21_V_per_m2": 17.3, "asymmetry": 0.36, "Vzz_axis": "along a"}}}, "structure": {"cell": {"a": 3.266, "b": 4.553, "c": 9.01}, "sites": [["Ta", "1a", 0, 0, 0], ["Ta", "1c", 0, 0, 0.5], ["Ta", "2r", 0, 0.5, 0.2461], ["W", "1f", 0.5, 0.5, 0], ["W", "2s", 0.5, 0, 0.2558], ["Pt", "1h", 0.5, 0.5, 0.5]], "relaxed_in": "r²SCAN", "starting_structure": "a calculated one from the Alexandria database"}, "ground_state": {"method": "r²SCAN", "program": "dft", "energy_above_hull_meV_per_atom": 50, "magnetic_order": "none"}, "notes_on_the_results": {"notes": ["By Löwdin's projections in the DFT code, Pt's d orbitals hold 8.77 electrons, and dxy + dx²−y² − (dxz + dyz)/2 − dz² is −0.08, with z along the axis of Vzz. These counts move charge from anions to cations, so they compare only between sites with like neighbours, and to about 0.03 electron. A positive imbalance makes Vzz more positive, but uneven p orbitals, which aren't counted, often outweigh it.", "The gradient at Pt is what is left of large parts that cancel.", "At Ta1, Ta2, Ta3, W1 and W2, a coarser mesh of k-points may change the gradient by up to a quarter, or by 0.04 × 10²¹ V/m² where it is small.", "We haven't compared a gradient at W1, W2 and Pt with measurement, so the known error doesn't cover it.", "Where the asymmetry is near 1, Vzz's sign and axis say little."]}, "run_times": {"this_property": ["r²SCAN single point with electric field gradients (8 atoms, 2,808 k-points): 81 s on 4 vCPUs (Intel Xeon).", "r²SCAN single point with electric field gradients on a coarser k-mesh as a check (8 atoms, 1,400 k-points): 93 s on 4 vCPUs (Intel Xeon).", "r²SCAN single point (8 atoms, 616 k-points): 30 s on 4 vCPUs (AMD EPYC).", "Together these used 14 vCPU-minutes."]}}